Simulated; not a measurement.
{"formula": "K2MgPu3O12", "space_group": "P-1", "property": "refractive index and optical absorption", "method": {"name": "r²SCAN by independent particles, moved to HSE06's gap, without excitons, local fields, phonons or spin–orbit coupling", "program": "dft", "known_error": "We have no test on magnets, and in our tests on 54 other crystals with direct gaps over 1.2 eV, it missed the refractive index measured below the gap by 3% on average."}, "notes": ["Spin–orbit coupling, which is left out, splits a partly filled f shell, and may change the gap and this spectrum markedly.", "The onsets share the error of HSE06's gap. We have no test on such magnets, and in our tests on four magnetic dioxides of actinides HSE06 missed the measured gap by 0.3 eV on average.", "Coordinates of k are in the reciprocal axes of the conventional cell.", "The remaining notes are on the crystal's structure and ground state.", "A partly filled 5f shell has several states in r²SCAN, and a calculation can end in one that is up to 0.1 eV per atom above the lowest, with another gap and another ranking of the magnetic orders. An order of the 5f electrons can distort a crystal far more here than it really does: in our tests it strained a cubic one by 3.5%.", "r²SCAN puts the filled 5f levels of plutonium too high and the empty ones too low, so the real gap may be much wider than r²SCAN's, as it was by 1.5 to 2 eV in our tests of three dioxides.", "With spin–orbit coupling a gap in r²SCAN is usually too narrow, so it needn't be nearer the real one than the gap without.", "r²SCAN can choose the wrong magnetic order, or give one to a crystal that really has none."], "caution": "Some of these results are doubtful; see the notes after them.", "values": {"refractive_index_at_long_wavelengths": 2.04, "electronic_permittivity": 4.17, "refractive_index_at_589_nm": 2.18, "refractive_index_at_589_nm_by_polarisation": {"at 34° from b": 2.06, "at 53° from c": 2.18, "at 47° from a": 2.31}, "birefringence_at_long_wavelengths": 0.102, "birefringence_at_589_nm": 0.252, "abbe_number": null, "onset_of_direct_absorption_at_1_per_μm_eV": 2.51, "onset_above_band_gap_eV": 0.0, "onset_of_direct_absorption_at_10_per_μm_eV": 3.66, "direct_absorption_at_589_nm_per_μm": 0, "efficiency_of_an_ideal_solar_cell_0.5_μm_thick_by_direct_absorption_percent": 12.2}, "structure": {"cell": {"a": 7.266, "b": 7.371, "c": 7.44, "alpha": 64.36, "beta": 64.6, "gamma": 65.01}, "sites": [["K", "2i", 0.4971, 0.3321, 0.3096], ["Mg", "1a", 0, 0, 0], ["Pu", "1b", 0, 0, 0.5], ["Pu", "1c", 0, 0.5, 0], ["Pu", "1d", 0.5, 0, 0], ["O", "2i", 0.0491, 0.0632, 0.6861], ["O", "2i", 0.0696, 0.6632, 0.7011], ["O", "2i", 0.0735, 0.6826, 0.0497], ["O", "2i", 0.3023, 0.939, 0.3512], ["O", "2i", 0.318, 0.9526, 0.9234], ["O", "2i", 0.3362, 0.3148, 0.9402]], "relaxed_in": "r²SCAN", "starting_structure": "a calculated one from the Alexandria database"}, "ground_state": {"method": "r²SCAN", "program": "dft", "energy_above_hull_meV_per_atom": 69, "magnetic_order": "ferrimagnetic", "kind_of_order_is_decided_in_this_method": false}, "notes_on_the_results": {"notes": ["Every transition is moved up by 1.57 eV, which makes the least direct gap 2.51 eV, as in HSE06. That is also its band gap.", "The transition across r²SCAN's least direct gap, at the zone-boundary point k = (0, 0.5, 0.5), is weak: its Kane energy 2|p|²/m is 0.11 eV, as a mean over polarisations. No transition at that point up to 3.0 eV higher has a mean Kane energy of 1 eV.", "Some polarisation reaches 1 per μm at 2.51 eV, and at 3.59 eV all of them do, a spread of 1.08 eV. The first polarisation lies at 52° from a and the last at 33° from b, 89° apart.", "Up to 10 eV, the mean ε₂, smoothed by 0.1 eV, has peaks of 1.0 at 3.0 eV, 4.0 at 4.0 eV and 3.7 at 7.1 eV.", "The mean index rises by 0.1666 from 656 to 486 nm, for an Abbe number of 7.1, which doesn't count, since the crystal absorbs at or near those wavelengths.", "The mean indices, the absorption, its onsets and the efficiency are from n and k averaged over the three principal polarisations, whose permittivities are the eigenvalues of the complex tensor. The electronic permittivity is the mean of those eigenvalues in the static limit, and so needn't be the mean index squared.", "Sunlight (AM1.5G) offers 6.1 mA/cm² above the band gap of 2.51 eV, of which a film 500 nm thick on a mirror, with no reflection at its front, absorbs 6.0. With only the radiative loss of a perfect absorber with that gap, a film's efficiency would be 12.2%. That is as uncertain as the absorption near the edge.", "The shift exceeds the gap that it corrects, so the strength of the absorption near the edge is uncertain. Where that absorption is strong, the index is uncertain too, even at long wavelengths. In a magnet one shift for all transitions is crude, and those within an ion's own shell, which colour many such crystals, are missing. With Pu, spin–orbit coupling could lower the edge by anything from almost nothing to about 1.2 eV, and no value from this spectrum is corrected for that. If p, d or f levels of Pu form a band edge, spin–orbit coupling mixes them, which can brighten a weak or forbidden transition, though not one that parity forbids, and can shrink the spread between polarisations. r²SCAN misplaces the f levels of Pu, so the transitions from or to them are unreliable.", "The remaining notes are on the crystal's structure and ground state.", "The crystal's relaxation began in space group R-3m with 18 atoms in the primitive cell, and didn't keep that symmetry.", "The ground state's moments on plutonium are the spins alone, without the orbital moments that spin–orbit coupling brings. The real moments on plutonium, and their order, may be quite different, or they may vanish."]}, "run_times": {"this_property": ["HSE06 single point with band energies, 2 runs (18 atoms, 3×3×3 k-mesh, bands at 9 k-points, spin-polarised): 17 to 21 min each on 16 vCPUs (Intel Xeon).", "PBEsol+U single point, 2 runs (18 atoms, 12 k-points, spin-polarised): 42 to 56 s each on 4 vCPUs (Intel Xeon).", "PBEsol+U search for the lowest filling of the orbitals (18 atoms, 12 k-points, spin-polarised, light settings): 1.9 min on 4 vCPUs (Intel Xeon).", "r²SCAN single point with independent-particle optics, 2 runs (18 atoms, 5×5×5 k-mesh, spin-polarised): 4.9 min (1 k-point for the optics, 61 empty bands) and 29 min (99 empty bands, k·p interpolation between the k-points) on 16 vCPUs (Intel Xeon).", "Together these used 19 vCPU-hours."]}}